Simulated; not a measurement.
{"series": "The Σ17 (334)[1-10] symmetric tilt boundary in bcc crystals", "what_changes": "the crystal", "about": "These values are gathered from the members' own records, and the series may have further members that aren't given here. A pair of members is compared in the methods that have both. The methods disagree on it if two put it in opposite orders, each by more than any stated margin, and it's otherwise too close to tell if one is within that margin. Signs are counted likewise. A percentage is null where the mean size is within the margin. Agreement between methods doesn't show that they're right.", "quantities": [{"quantity": "the boundary's energy, in J/m²", "methods_and_checks": [{"for": ["Fe"], "about": "DFT at 0 K in the DFT code, on the lowest form that a search with potentials found, but for any that was set aside. The parted faces keep the boundary's repeat, with no larger reconstruction, and may keep part of the boundary. This sort missed its lab check, of clean boundaries in metals. The median of three of our higher-energy boundaries stood for a polycrystal. The energies were measured hot, and ours are at 0 K. Works of separation are unchecked."}, {"for": ["Mo", "Nb", "Ta", "W"], "about": "DFT at 0 K in the DFT code, on the lowest form that a search with potentials found, but for any that was set aside. r²SCAN relaxed it, and PBEsol and RPBE are single points, scaled to their own bulk volumes. The parted faces keep the boundary's repeat, with no larger reconstruction, and may keep part of the boundary. This sort missed its lab check, of clean boundaries in metals. The median of three of our higher-energy boundaries stood for a polycrystal. The energies were measured hot, and ours are at 0 K. Works of separation are unchecked."}], "members": [{"member": "Fe", "note": "r²SCAN gives bulk iron a moment of 2.65 μB, where our other three methods give 2.0 to 2.2, so it's the outlier in magnetism, though it's the main method here.", "r²SCAN": 1.325, "PBEsol": 1.828, "RPBE": 1.474}, {"member": "Mo", "r²SCAN": 1.998, "PBEsol": 1.948, "RPBE": 1.782}, {"member": "Nb", "r²SCAN": 1.122, "PBEsol": 1.196, "RPBE": 1.075}, {"member": "Ta", "note": "A lower candidate was set aside, since its grains had distorted to their middles or its relaxation hadn't ended. The grains are distorted even in their middles (an atom's neighbours lie up to 0.14 Å from their places), so the two boundaries interact. ", "r²SCAN": 1.397, "PBEsol": 1.426, "RPBE": 1.302}, {"member": "W", "r²SCAN": 2.607, "PBEsol": 2.512, "RPBE": 2.322}], "agreement": {"margin": 0.02, "PBEsol against r²SCAN": {"on_each_member's_sign": {"agree": 5, "disagree": 0}, "on_each_pair's_order": {"agree": 9, "disagree": 1}, "mean_difference": 0.0922, "mean_absolute_difference_as_percent_of_the_mean_size": 8.9, "mean_absolute_difference_in_changes_between_members_as_percent_of_their_mean_size": 36.2}, "RPBE against r²SCAN": {"on_each_member's_sign": {"agree": 5, "disagree": 0}, "on_each_pair's_order": {"agree": 9, "disagree": 1}, "mean_difference": -0.0988, "mean_absolute_difference_as_percent_of_the_mean_size": 9.4, "mean_absolute_difference_in_changes_between_members_as_percent_of_their_mean_size": 28.5}}}, {"quantity": "the work of separation, in J/m²", "methods_and_checks": [{"for": ["Fe"], "about": "DFT at 0 K in the DFT code, on the lowest form that a search with potentials found, but for any that was set aside. The parted faces keep the boundary's repeat, with no larger reconstruction, and may keep part of the boundary. This sort missed its lab check, of clean boundaries in metals. The median of three of our higher-energy boundaries stood for a polycrystal. The energies were measured hot, and ours are at 0 K. Works of separation are unchecked."}, {"for": ["Mo", "Nb", "Ta", "W"], "about": "DFT at 0 K in the DFT code, on the lowest form that a search with potentials found, but for any that was set aside. r²SCAN relaxed it, and PBEsol and RPBE are single points, scaled to their own bulk volumes. The parted faces keep the boundary's repeat, with no larger reconstruction, and may keep part of the boundary. This sort missed its lab check, of clean boundaries in metals. The median of three of our higher-energy boundaries stood for a polycrystal. The energies were measured hot, and ours are at 0 K. Works of separation are unchecked."}], "members": [{"member": "Fe", "note": "r²SCAN gives bulk iron a moment of 2.65 μB, where our other three methods give 2.0 to 2.2, so it's the outlier in magnetism, though it's the main method here.", "r²SCAN": 4.03, "PBEsol": 4.71, "RPBE": 3.34}, {"member": "Mo", "r²SCAN": 4.51, "PBEsol": 4.83, "RPBE": 3.9}, {"member": "Nb", "r²SCAN": 3.94, "PBEsol": 4.12, "RPBE": 3.37}, {"member": "Ta", "note": "A lower candidate was set aside, since its grains had distorted to their middles or its relaxation hadn't ended. The grains are distorted even in their middles (an atom's neighbours lie up to 0.14 Å from their places), so the two boundaries interact. ", "r²SCAN": 4.54, "PBEsol": 4.62, "RPBE": 3.87}, {"member": "W", "r²SCAN": 5.14, "PBEsol": 5.34, "RPBE": 4.46}], "agreement": {"margin": 0.04, "PBEsol against r²SCAN": {"on_each_member's_sign": {"agree": 5, "disagree": 0}, "on_each_pair's_order": {"agree": 8, "disagree": 1, "too_close_to_tell": 1}, "mean_difference": 0.292, "mean_absolute_difference_as_percent_of_the_mean_size": 6.6, "mean_absolute_difference_in_changes_between_members_as_percent_of_their_mean_size": 46.0}, "RPBE against r²SCAN": {"on_each_member's_sign": {"agree": 5, "disagree": 0}, "on_each_pair's_order": {"agree": 8, "disagree": 0, "too_close_to_tell": 2}, "mean_difference": -0.644, "mean_absolute_difference_as_percent_of_the_mean_size": 14.5, "mean_absolute_difference_in_changes_between_members_as_percent_of_their_mean_size": 10.7}}}, {"quantity": "the excess volume, in Å³/Å²", "methods_and_checks": [{"for": ["Fe"], "about": "DFT at 0 K in the DFT code, on the lowest form that a search with potentials found, but for any that was set aside. The parted faces keep the boundary's repeat, with no larger reconstruction, and may keep part of the boundary. This sort missed its lab check, of clean boundaries in metals. The median of three of our higher-energy boundaries stood for a polycrystal. The energies were measured hot, and ours are at 0 K. Works of separation are unchecked."}, {"for": ["Mo", "Nb", "Ta", "W"], "about": "DFT at 0 K in the DFT code, on the lowest form that a search with potentials found, but for any that was set aside. r²SCAN relaxed it, and PBEsol and RPBE are single points, scaled to their own bulk volumes. The parted faces keep the boundary's repeat, with no larger reconstruction, and may keep part of the boundary. This sort missed its lab check, of clean boundaries in metals. The median of three of our higher-energy boundaries stood for a polycrystal. The energies were measured hot, and ours are at 0 K. Works of separation are unchecked."}], "members": [{"member": "Fe", "note": "r²SCAN gives bulk iron a moment of 2.65 μB, where our other three methods give 2.0 to 2.2, so it's the outlier in magnetism, though it's the main method here.", "r²SCAN": 0.22}, {"member": "Mo", "r²SCAN": 0.2}, {"member": "Nb", "r²SCAN": 0.08}, {"member": "Ta", "note": "A lower candidate was set aside, since its grains had distorted to their middles or its relaxation hadn't ended. The grains are distorted even in their middles (an atom's neighbours lie up to 0.14 Å from their places), so the two boundaries interact. ", "r²SCAN": 0.09}, {"member": "W", "r²SCAN": 0.29}]}]}